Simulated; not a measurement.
{"formula": "Sc2Rh5InB2", "space_group": "P4/mbm", "property": "relaxed structure and formation energy", "method": {"name": "r²SCAN", "program": "dft", "known_error": "On alloys and other crystals with few anions or none in our tests, it missed measured formation enthalpies by 0.05 eV per atom and volumes by 1.5% on average. Its competing phases and elements may have used any of our builds. Put on one zero, their energies agreed within 0.13 meV per atom in nine of ten, but about one magnetic run in fifty ended in another state."}, "notes": ["A learned potential took the relaxation's first steps, and DFT finished it. No distortion of lower symmetry was looked for, except any that an order of spins or orbitals brings, so the crystal may be unstable against one.", "The hull is built from a list of measured and predicted phases of these elements, in the same method. Most of those were relaxed by a learned potential and then loosely by DFT, which in a few left the potential's cell as it was.", "In our tests the cohesive energies of 22 transition metals missed by 0.4 eV per atom on average, and a compound carries its elements' errors in proportion.", "The states at the Fermi level are averaged over about 0.1 eV.", "A label such as Rh1 counts that element's sites, in the structure's order.", "Our list of phases has no other structure of this formula, so none was compared."], "structure": {"cell": {"a": 9.412, "c": 3.117}, "sites": [["Sc", "4g", 0.1746, 0.6746, 0], ["Rh", "2c", 0, 0.5, 0.5], ["Rh", "8j", 0.0716, 0.2241, 0.5], ["In", "2a", 0, 0, 0], ["B", "4g", 0.3773, 0.8773, 0]], "relaxed_in": "r²SCAN", "before_relaxation": {"source": "a calculated one from the Alexandria database", "space_group": "P4/mbm", "cell": {"a": 9.489, "c": 3.138}, "sites": [["Sc", "4g", 0.1748, 0.6748, 0], ["Rh", "2c", 0, 0.5, 0.5], ["Rh", "8j", 0.0716, 0.224, 0.5], ["In", "2a", 0, 0, 0], ["B", "4g", 0.3773, 0.8773, 0]]}}, "values": {"formation_energy_eV_per_atom": -0.889, "energy_above_hull_meV_per_atom": 0, "cohesive_energy_eV_per_atom": 5.89, "band_gap_eV": 0.0, "states_at_fermi_level_per_eV_per_atom": 0.25, "unenhanced_sommerfeld_coefficient_mJ_per_K2_per_mol_of_atoms": 0.58, "density_g_per_cm3": 8.91, "volume_Å3_per_atom": 13.81, "magnetic_order": "none", "dimensions_of_bonding": 3, "is_polar": false, "nearest_neighbours_Å": {"Rh–B": 2.18, "Sc–B": 2.7, "Rh–In": 2.71}, "neighbours": {"Sc": "3 B (1 at 2.70 and 2 at 2.84 Å), 10 Rh (2 at 2.80, 4 at 2.89 and 4 at 2.95 Å) and 2 Sc at 3.12 Å", "Rh1": "4 B at 2.26 Å, 6 Rh (4 at 2.68 and 2 at 3.12 Å) and 4 Sc at 2.80 Å", "Rh2": "2 B at 2.18 Å (91° apart), 6 Rh (2 at 2.68 to 2.72 and 4 at 3.12 to 3.13 Å), 2 In at 2.71 Å and 4 Sc (2 at 2.89 and 2 at 2.95 Å)", "In": "8 Rh at 2.71 Å and 2 In at 3.12 Å", "B": "6 Rh (4 at 2.18 and 2 at 2.26 Å) and 3 Sc (1 at 2.70 and 2 at 2.84 Å)"}, "shortest_distances_of_other_pairs_Å": {"Sc–In": 3.48}, "lowest_mixture_of_other_formulas": [{"formula": "ScRh3B", "space_group": "Pm-3m", "share_of_atoms": 0.538, "formation_energy_eV_per_atom": -0.801, "structure_is_from": "the Materials Project"}, {"formula": "ScRh2In", "space_group": "Fm-3m", "share_of_atoms": 0.208, "formation_energy_eV_per_atom": -0.926, "structure_is_from": "the Materials Project"}, {"formula": "Sc2RhB6", "space_group": "Pbam", "share_of_atoms": 0.139, "formation_energy_eV_per_atom": -0.787, "structure_is_from": "the Materials Project"}, {"formula": "ScRh6In5", "space_group": "Cmmm", "share_of_atoms": 0.115, "formation_energy_eV_per_atom": -0.661, "structure_is_from": "Alexandria"}], "energy_above_that_mixture_meV_per_atom": -80}, "notes_on_the_results": {"notes": ["The formation energy is relative to hcp Sc (ferromagnetic in r²SCAN, unlike the real metal; the moments lower that metal by about 40 meV per Sc atom), fcc Rh, tetragonal In and α-rhombohedral B.", "The relaxed crystal is itself among the listed phases, one from Alexandria.", "No lower state came from starting with parallel spins.", "It has no gap, as the valence and conduction bands overlap, by at least 0.50 eV."]}, "run_times": {"relaxation_and_ground_state": ["The learned potential PET-MAD, first guess at the structure, which DFT may not use (20 atoms): 11 s on 4 vCPUs (Intel Xeon).", "r²SCAN single point, 4 runs (20 atoms): from 19 s (32 k-points, spin-polarised) to 32 s (112 k-points, spin-polarised, light settings) on 4 vCPUs, summing to 94 s.", "r²SCAN single point (20 atoms, 324 k-points): 9 s on 16 vCPUs (AMD EPYC).", "r²SCAN relaxation (20 atoms, 144 k-points, 5 steps): 8 s on 16 vCPUs (AMD EPYC).", "r²SCAN single point with band energies, 4 runs (20 atoms, 162 k-points): from 8 s (bands at 47 k-points) to 49 s (bands at 306 k-points) on 16 vCPUs (AMD EPYC), summing to 84 s.", "Together these used 34 vCPU-minutes."]}}